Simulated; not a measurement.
{"formula": "BiIrSe", "space_group": "P2_13", "property": "second-order optical susceptibility", "method": {"name": "r²SCAN perturbation theory to third order, for the electrons at low frequency with the ions held", "program": "The DFT code, with our own scripts for the figures over directions", "known_error": "In our tests on CdTe, ZnGeP₂, GaAs and ZnO, whose gaps in r²SCAN are under 1.5 eV, the largest entries were 1.2, 1.2, 1.35 and 3.2 times those measured with infrared light (ZnO's by Zu et al., arXiv:2304.14532), and a smaller entry was far rougher."}, "notes": ["The response has local fields but no excitons, and keeps r²SCAN's own gap, which is about 0.9 eV on its k-mesh, though a mesh can miss the band edges.", "d is half of χ⁽²⁾, in Voigt's notation with x, y and z along a, b and c. Symmetry, and Kleinman's at low frequency, gives the entries that aren't listed, and all change sign in the inverted crystal.", "A powder's d is Kurtz and Perry's root mean square over orientations, which ignores phase matching. The largest d is a size, without its sign.", "A direction in square brackets is a lattice vector's.", "If spin–orbit coupling, which this response leaves out, makes the real gap narrower than r²SCAN's is without it, the electrons' response is probably larger, and if it closes or inverts the gap these values don't hold.", "The tests that give the known error had no compound of Bi.", "The remaining notes are on the crystal's structure and ground state.", "Without spin–orbit coupling, the gap in r²SCAN of a compound of Pb, Bi or Po can be far wider than the real one, as it is in PbTe and Bi₂Te₃.", "With spin–orbit coupling a gap in r²SCAN is usually too narrow, so it needn't be nearer the real one than the gap without."], "structure": {"cell": {"a": 6.345}, "sites": [["Bi", "4a", 0.3703, 0.3703, 0.3703], ["Ir", "4a", 0.0132, 0.0132, 0.0132], ["Se", "4a", 0.6208, 0.6208, 0.6208]], "relaxed_in": "r²SCAN", "starting_structure": "a calculated one from the Materials Project"}, "values": {"powder_d_pm_per_V": 80.2, "largest_d_with_pump_and_harmonic_polarised_alike_pm_per_V": 110, "light_polarised_for_that_d": "along [111]", "d_pm_per_V": {"d14": -94.9}, "refractive_index": 4.574, "miller_ratio_pm_per_V": 0.01}, "ground_state": {"method": "r²SCAN", "program": "dft", "energy_above_hull_meV_per_atom": 0, "magnetic_order": "none"}, "notes_on_the_results": {"notes": ["Miller's ratio is the powder's d over the cube of the mean linear susceptibility. The run bounds its own numerical error at 0.53 pm/V in an entry of d."]}, "run_times": {"this_property": ["r²SCAN DFPT Raman tensors and χ⁽²⁾ with their ground state (12 atoms, 4×4×4 k-mesh, 6×6×6 k-mesh for the density and further k-points of its own for the field's response): 1.7 min on 16 vCPUs (AMD EPYC)."]}}